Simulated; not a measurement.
{"formula": "Zr8Co2Pd", "space_group": "C2/m", "property": "Bader charges", "method": {"name": "r²SCAN, with Bader's analysis of the density", "program": "our DFT code", "known_error": "In our tests on over 100 crystals, our DFT code's and VASP's mean charges of an element differed by 0.01 e in the median, and by about 0.3 e at most, in perchlorates, where our DFT code's match a calculation with all the electrons."}, "notes": ["Sites are numbered by element in the order of the structure's list, and are given only where an element's atoms differ by 0.05 e or more.", "A Bader charge is not an oxidation state: in a salt it's usually smaller, and in an alloy it also counts how the atoms share the space.", "Our own script averages the atoms' charges, and gives any maximum of the density on a bond between two like atoms of a non-metal or metalloid to those atoms.", "Electrons between the atoms, as in an electride, count as an atom's unless the density has a maximum there.", "The remaining notes are on the crystal's structure and ground state.", "r²SCAN puts the magnetic metals Cr, Fe and Co too low in energy beside many of their compounds, so one that has been made can seem unstable, most of all where that element is among its competing phases."], "structure": {"cell": {"a": 16.806, "b": 4.626, "c": 6.067, "beta": 110.68}, "sites": [["Zr", "4i", 0.0936, 0, 0.4816], ["Zr", "4i", 0.1788, 0, 0.012], ["Zr", "4i", 0.2999, 0, 0.6525], ["Zr", "4i", 0.4675, 0, 0.2284], ["Co", "4i", 0.3313, 0, 0.264], ["Pd", "2a", 0, 0, 0]], "relaxed_in": "r²SCAN", "starting_structure": "a calculated one from the Alexandria database"}, "values": {"mean_charges_e": {"Zr": 0.83, "Co": -2.21, "Pd": -2.21}, "charges_of_unlike_sites_e": {"Zr1": 0.87, "Zr2": 1.0, "Zr3": 0.59, "Zr4": 0.85}, "mean_basin_volumes_Å3": {"Zr": 18.4, "Co": 22.5, "Pd": 28.2}}, "ground_state": {"method": "r²SCAN", "program": "our DFT code", "energy_above_hull_meV_per_atom": 84, "magnetic_order": "none"}, "run_times": {"this_property": ["Our DFT code, r²SCAN single point with Bader charges (11 atoms, 384 k-points): 25 s on 16 vCPUs (AMD EPYC)."]}}